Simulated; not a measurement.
{"formula": "GdPd3", "space_group": "Pm-3m", "property": "Bader charges", "method": {"name": "r²SCAN, with Bader's analysis of the density", "program": "our DFT code", "known_error": "In our tests on over 100 crystals, our DFT code's and VASP's mean charges of an element differed by 0.01 e in the median, and by about 0.3 e at most, in perchlorates, where our DFT code's match a calculation with all the electrons."}, "notes": ["A Bader charge is not an oxidation state: in a salt it's usually smaller, and in an alloy it also counts how the atoms share the space.", "Our own script averages the atoms' charges, and gives any maximum of the density on a bond between two like atoms of a non-metal or metalloid to those atoms.", "Electrons between the atoms, as in an electride, count as an atom's unless the density has a maximum there.", "The remaining notes are on the crystal's structure and ground state.", "r²SCAN can choose the wrong magnetic order in a metal."], "caution": "The crystal's structure or ground state is in some doubt; see the notes after the results.", "structure": {"cell": {"a": 4.115}, "sites": [["Gd", "1a", 0, 0, 0], ["Pd", "3c", 0, 0.5, 0.5]], "relaxed_in": "r²SCAN", "starting_structure": "a measured one from the Crystallography Open Database"}, "values": {"mean_charges_e": {"Gd": 1.57, "Pd": -0.52}, "mean_basin_volumes_Å3": {"Gd": 15.0, "Pd": 18.2}}, "ground_state": {"method": "r²SCAN", "program": "our DFT code", "energy_above_hull_meV_per_atom": 0, "magnetic_order": "antiferromagnetic", "kind_of_order_is_decided_in_this_method": false}, "notes_on_the_results": {"notes": ["The remaining notes are on the crystal's structure and ground state.", "The magnetic order is undecided, since the lowest states are too close to rank with confidence."]}, "run_times": {"this_property": ["Our DFT code, r²SCAN single point with Bader charges (8 atoms, 12×12×12 k-mesh, spin-polarised): 27 s on 16 vCPUs (AMD EPYC)."]}}